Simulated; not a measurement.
{"subject": "Diffusion of one Pb adatom on Ag(100)", "series": ["Adatoms on Ag(100), in which the adatom changes", "Pb adatoms on metals' fcc (100) faces, in which the substrate's metal changes"], "substrate": "The cell has Ag₈₀ and one adatom, in 11.53 × 11.53 Å at 90°, and is 23.7 Å high. It was cut from the fcc crystal (a = 4.077 Å in r²SCAN+rVV10), with close-packed rows along x, and its lowest 32 atoms are held. The clean slab was relaxed in each semilocal method, also from one random shake, which found nothing lower by over 0.02 eV. No other reconstruction was tried, whatever the real face does.", "method": {"r²SCAN+rVV10": "Plane-wave PAW in the DFT code, with a cutoff of 450 eV (the middle of a smooth one), 3 × 3 k-points centred on Γ, Gaussian smearing of 0.15 eV extrapolated to zero, and a dipole correction. Sites and saddles were run without spin, unless a test of each found a lower magnetic state. Each site and saddle is converged to 0.03 eV/Å on DFT's own forces, and each saddle's DFT curvature along its path is negative or nearly zero, unless a doubt says otherwise. Forces had an SCF tolerance of 1e-6 eV an atom, which is looser than the default. Each energy had the default, and the program's search for lower electronic states.", "PBEsol": "Converged in the same way at its own lattice constant (-0.6%), with a cutoff of 420 eV. Its points began at r²SCAN+rVV10's, and it had no search of its own for other sites or paths.", "RPBE": "Converged in the same way at its own lattice constant (+3.3%), with a cutoff of 420 eV. Its points began at r²SCAN+rVV10's, and it had no search of its own for other sites or paths.", "search": "The learned potential PET-MAD-S v1.6.0, corrected to this case's 16 r²SCAN+rVV10 points, proposed the structures. From 4 unlike places it found 1 site and traced 1 path between sites, and 2 exchanges with one surface atom, of which DFT followed the lowest if it came within about 0.6 eV of the hops. Every energy here is DFT's, but which sites a saddle joins, and the stability of each point in other directions, rest on that corrected potential.", "left_out": "The energies have no zero-point or thermal part, and no spin–orbit coupling. The cell is neutral, and the surface has no defects but those named."}, "known_errors": ["Against 87 measured barriers on flat faces, mostly of metals, r²SCAN+rVV10's median error is 26% (0.08 eV), more often too high than too low, which misses our mark of 20%. Between cases that share an adatom or a substrate and differ by over 0.1 eV, it has the right order in 169 of 186 pairs, with a mean error of 47% of the mean difference. The measurements have errors too, and those of different laboratories sometimes differ severalfold. On the 67 that all three have, the median errors are 25% in r²SCAN+rVV10, 26% in PBEsol and 19% in RPBE.", "Against 26 measured adsorption energies of metal atoms, nearly all on metals, r²SCAN+rVV10's median error is 26% (0.53 eV; always guessing the measured median gives 15%), and it binds too strongly in 21. That misses our mark of 10%.", "A harder search from other starts, begun on another potential, was made for 24 random cases of this sort. It changed none of 31 barriers by over 0.03 eV, and 2 more had a value in only one of the searches. Rearranged structures are only met by chance, and it met one over 0.1 eV below the usual search's lowest in 1 of those cases. In one its lowest site was 1.6 eV (20%) higher.", "In 15 random cases on flat metals, two more layers with a finer k-mesh and more vacuum changed barriers by a mean of 0.01 eV (2% of their mean size) and at most 0.03 eV, and adsorption energies by a mean of 0.04 eV (1% or less of their mean size) and at most 0.14 eV. In 1 case the larger cell gave no barrier. In one more the two cells' lowest sites were unlike structures, 2.8 eV apart.", "In 11 random cases on flat metals, a wider cell changed barriers by a mean of 0.01 eV (3% of their mean size) and at most 0.07 eV, and adsorption energies by a mean of 0.04 eV (1% of their mean size) and at most 0.11 eV. In one more the two cells' lowest sites were unlike structures, 1.1 eV apart."], "meanings": "An adsorption energy is from the clean slab and the free atom, and is negative where the atom binds. A barrier for hopping is the highest saddle on the lowest route that was found from the adatom's lowest site to a copy of it, less that site's energy. A structure counts as rearranged, and not as a site, if an atom of the slab has left its place, or if the adatom lies over 2 Å below where it would touch the slab from above (by covalent radii). In an exchange the adatom takes a surface atom's place, and that atom becomes the adatom. Its barrier also counts from the lowest site.", "energies_eV": {"barrier for hopping, in the easiest direction": {"r²SCAN+rVV10": 0.494, "PBEsol": 0.503, "RPBE": 0.414}, "barrier for exchange with a surface atom": {"r²SCAN+rVV10": 0.659, "PBEsol": 0.693, "RPBE": 0.489}, "adsorption energy": {"r²SCAN+rVV10": -3.206, "PBEsol": -3.428, "RPBE": -2.516}}, "agreement_between_methods": ["The barrier for hopping spans 0.089 eV among these 3 methods, or 19% of their mean size.", "The adsorption energy spans 0.912 eV among these 3 methods, or 30% of their mean size.", "Of the easiest hop and exchange, the easiest hop is lower in r²SCAN+rVV10, PBEsol and RPBE.", "They agree on the sign of each energy that more than one of them gives."], "rates_per_second": {"about": "At 25, 100, 250 and 400 °C, for crossing one copy of that saddle from the site that its barrier counts from, by transition-state theory with no tunnelling or recrossing. Every method takes r²SCAN+rVV10's prefactors, which treat the adatom alone, on a held slab, as a quantum harmonic oscillator. The prefactors haven't been checked against measurements, and an error of 0.1 eV in a barrier changes a rate 49-fold at 25 °C and 5.6-fold at 400 °C.", "hopping, in the easiest direction": {"prefactor": "1.5e12, 1.5e12, 1.5e12, 1.5e12 (from vibrations of 1.7, 1.7 and 2.5 THz at the site, and 1.8 and 2.9 THz across the saddle)", "r²SCAN+rVV10": "6.6e3, 3.1e5, 2.6e7, 2.9e8", "PBEsol": "4.6e3, 2.4e5, 2.1e7, 2.5e8", "RPBE": "1.5e5, 3.8e6, 1.5e8, 1.2e9", "fastest_over_slowest": "32, 16, 7.2, 4.6"}, "exchange with a surface atom": {"prefactor": "1.5e12, 1.5e12, 1.5e12, 1.5e12 (assumed to be that for hopping in the easiest direction, so these rates may be tenfold off or more)", "r²SCAN+rVV10": "1.1e1, 1.8e3, 6.6e5, 1.7e7", "PBEsol": "2.8e0, 6.4e2, 3.1e5, 9.5e6", "RPBE": "8.0e3, 3.7e5, 2.9e7, 3.2e8", "fastest_over_slowest": "2.8e3, 5.7e2, 92, 34"}}, "routes_in_r²SCAN+rVV10": {"barrier for hopping, in the easiest direction": "Routes of this height span the whole plane. On the corrected potential one of them has 1 move, of 2.9 Å, and advances by (0.0, 2.9) Å.", "barrier for exchange with a surface atom": "On the corrected potential the Ag atom that is pushed out ends 4.3 Å from where the adatom was."}, "sites_and_saddles_in_r²SCAN+rVV10": {"lowest site": {"place": "a fourfold hollow", "nearest_neighbours_A": "3 Ag at 2.84, 1 Ag at 2.85", "height_over_the_clean_slab's_outermost_atom_A": 1.92, "most_displaced_atom_of_the_slab": "Ag, by 0.07 Å", "adatom's_Bader_charge_e": 0.29, "adatom's_Hirshfeld_moment_muB": 0.0, "change_in_the_work_function_eV": -0.08, "atoms_around_the_adatom_A": "Pb 0.00 0.00 0.00; Ag 1.49 1.49 -1.91; Ag 1.49 -1.49 -1.91; Ag -1.49 1.49 -1.91; Ag -1.49 -1.49 -1.91; Ag 0.00 0.00 -3.92"}, "saddle of the hop": {"energy_over_the_lowest_site_eV": 0.494, "place": "a bridge", "nearest_neighbours_A": "2 Ag at 2.71", "height_over_the_clean_slab's_outermost_atom_A": 2.11, "most_displaced_atom_of_the_slab": "Ag, by 0.16 Å", "adatom's_Bader_charge_e": 0.33, "adatom's_Hirshfeld_moment_muB": 0.0, "change_in_the_work_function_eV": -0.17, "adatom's_rough_share_of_the_motion_along_the_path": 0.94, "atoms_around_the_adatom_A": "Pb 0.00 0.00 0.00; Ag -1.56 0.00 -2.21; Ag 1.56 0.00 -2.21; Ag -1.43 -2.84 -2.07; Ag -1.43 2.84 -2.07; Ag 1.44 -2.84 -2.07; Ag 1.44 2.84 -2.07"}, "saddle of the exchange": {"energy_over_the_lowest_site_eV": 0.659, "nearest_neighbours_A": "1 Ag at 2.74, 2 Ag at 2.76, 1 Ag at 3.05", "height_over_the_clean_slab's_outermost_atom_A": 1.43, "most_displaced_atom_of_the_slab": "Ag, by 1.88 Å, with its neighbours 2 Ag at 2.64, 1 Pb at 2.74, 1 Ag at 2.83, 1 Ag at 3.12 Å", "adatom's_Bader_charge_e": 0.28, "adatom's_Hirshfeld_moment_muB": 0.0, "change_in_the_work_function_eV": -0.05, "adatom's_rough_share_of_the_motion_along_the_path": 0.29, "atoms_around_the_adatom_A": "Pb 0.00 0.00 0.00; Ag -1.93 -1.93 -0.22; Ag -1.05 2.10 -1.46; Ag 2.10 -1.05 -1.46; Ag 1.92 1.92 -1.40; Ag 0.46 0.46 -3.36; Ag -2.36 0.55 -3.40; Ag 0.55 -2.36 -3.40"}, "end of the exchange": {"nearest_neighbours_A": "1 Ag at 2.84, 1 Ag at 2.90, 1 Ag at 2.91, 2 Ag at 3.09, 1 Ag at 3.11, 1 Ag at 3.15, 1 Ag at 3.16, 1 Ag at 3.31", "height_over_the_clean_slab's_outermost_atom_A": 0.47, "most_displaced_atom_of_the_slab": "Ag, by 2.96 Å, with its neighbours 1 Ag at 2.70, 2 Ag at 2.79, 1 Pb at 2.84 Å", "place": "in the place of the atom that it pushed out", "adatom's_Bader_charge_e": 0.21, "adatom's_Hirshfeld_moment_muB": 0.0, "change_in_the_work_function_eV": -0.09, "atoms_around_the_adatom_A": "Pb 0.00 0.00 0.00; Ag -1.73 -1.73 1.42; Ag 2.87 -0.13 -0.46; Ag -0.13 2.87 -0.46; Ag -0.13 -3.06 -0.43; Ag -3.06 -0.13 -0.43; Ag 1.32 1.32 -2.48; Ag 1.28 -1.54 -2.44; Ag -1.54 1.28 -2.44; Ag -1.56 -1.56 -2.47; Ag 2.77 2.77 -0.48; Ag 2.74 -3.01 -0.47; Ag -3.01 2.75 -0.47"}}, "clean_surface": {"work_function_eV": {"r²SCAN+rVV10": 4.29, "PBEsol": 4.39, "RPBE": 4.06}, "top_layer's_d_band_centre_from_the_Fermi_level_eV": {"r²SCAN+rVV10": {"Ag": -4.38}}}, "free_atom": {"moment_muB": {"r²SCAN+rVV10": 2.0, "PBEsol": 2.0, "RPBE": 2.0}, "has_fractional_occupations_in": ["PBEsol"]}, "run_times": ["r²SCAN+rVV10 relaxation of a bulk metal in the DFT code (1 atoms): 8 s on 8 vCPUs (AMD EPYC).", "r²SCAN+rVV10 relaxation of a clean slab (80 atoms): 456 s on 16 vCPUs (AMD EPYC).", "search for sites and paths on the learned potential PET-MAD-S v1.6.0 (81 atoms): 89 s on 8 vCPUs (Intel Xeon).", "r²SCAN+rVV10 single points that steer the search in the DFT code, 2 runs (81 atoms): 16 to 17 s each on one H100.", "search for sites and paths on the learned potential PET-MAD-S v1.6.0, corrected to the DFT points so far, 2 runs (81 atoms): 184 to 248 s each on 8 vCPUs (Intel Xeon).", "r²SCAN+rVV10 points that settle a minimum, and its search for lower states, in the DFT code, 2 runs (81 atoms): 39 to 57 s each on one H100.", "r²SCAN+rVV10 points that settle a saddle, and its search for lower states, in the DFT code, 2 runs (81 atoms): 44 to 55 s each on one H100.", "r²SCAN+rVV10 single point of a clean slab, with the search for lower states, in the DFT code (80 atoms): 440 s on 16 vCPUs (AMD EPYC).", "r²SCAN+rVV10 states of a free atom in the DFT code (1 atoms): 122 s on 8 vCPUs (AMD EPYC).", "r²SCAN+rVV10 single points for the adatom's vibrations in the DFT code, 2 runs (81 atoms): 24 to 33 s each on one H100.", "PBEsol relaxation of a bulk metal in the DFT code (1 atoms): 8 s on 8 vCPUs (AMD EPYC).", "PBEsol relaxation of a clean slab, 2 runs (80 atoms): 26 to 237 s each on 16 vCPUs (AMD EPYC).", "PBEsol single point of a clean slab, with the search for lower states, in the DFT code (80 atoms): 247 s on 16 vCPUs (AMD EPYC).", "PBEsol states of a free atom in the DFT code (1 atoms): 67 s on 8 vCPUs (AMD EPYC).", "PBEsol points that settle a minimum, and its search for lower states, in the DFT code (81 atoms): 45 s on one H100.", "PBEsol points that settle a saddle, and its search for lower states, in the DFT code, 2 runs (81 atoms): 33 to 55 s each on one H100.", "RPBE relaxation of a bulk metal in the DFT code (1 atoms): 8 s on 8 vCPUs (AMD EPYC).", "RPBE relaxation of a clean slab, 2 runs (80 atoms): 24 to 261 s each on 16 vCPUs (AMD EPYC).", "RPBE single point of a clean slab, with the search for lower states, in the DFT code (80 atoms): 280 s on 16 vCPUs (AMD EPYC).", "RPBE states of a free atom in the DFT code (1 atoms): 34 s on 8 vCPUs (AMD EPYC).", "RPBE points that settle a minimum, and its search for lower states, in the DFT code (81 atoms): 35 s on one H100.", "RPBE points that settle a saddle, and its search for lower states, in the DFT code, 2 runs (81 atoms): 32 to 46 s each on one H100."]}